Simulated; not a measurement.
{"material": "amorphous ZrO₂", "defect": "interstitial Cu", "method": "These results are calculated by density functional theory, in the hybrid HSE06 unless a key names another functional. The film is modelled by 6 periodic cells, with no surface, which were chosen from 12 for a low energy and a wide gap. First the learned potential PET-MAD-S 1.6 quenched them from the melt at about 70 K/ps, with springs to keep hot anions from pairing. r²SCAN then aged each by keeping whichever of over 100 local disturbances lowered it, and r²SCAN+rVV10 relaxed it to zero stress. Plain r²SCAN then relaxed its atoms once more. Each site is a random hollow of a cell. The film only relaxes about the defect, and isn't melted or annealed with it, so an impurity that was there during growth may be bonded otherwise. The search can move the defect by a bond or more, and to another place at each charge. Our plane-wave PAW DFT code relaxed each charge at fixed volume and spin, first in r²SCAN (500 eV) from distorted starts and from the neighbouring charges' structures, and then in HSE06 (450 eV) from the best of those, at Γ. Spin–orbit coupling and zero-point motion are left out. Charged cells have Kumagai and Oba's correction, and vertical levels that of Gake et al., both in our own code, with the film's dielectric constants from perturbation theory in r²SCAN, at Γ in one to three of its cells.", "known_error": "In our tests, mostly on vacancies, H and main-group guests in oxides and nitrides, a site's thermodynamic level in HSE06 moved by 0.05 eV in VASP at the same structures (root mean square), by 0.2 in a cell four times as large, and by 0.2 with 60% more starts, which moved a mean of six sites by 0.1. Most hardly moved, and a few by 1 eV or more. Those starts moved HSE06's vertical levels by 0.4 eV, and formation energies in both HSE06 and r²SCAN by 0.2, apart from two sites in Si₃N₄. Where we compared them, HSE06's gaps of such cells lay from about 1.5 eV under measured ones (SiO₂ and AlN) to about 1 over (Nb₂O₅), so whether a level near an edge is in a real film's gap isn't settled.", "check_against_measurements": "In HSE06, eleven vertical levels in amorphous oxides were 0.9 eV from measured absorption, photoemission and detrapping energies (root mean square), which misses our bar of 0.6, though an absorption also has the attraction that these leave out. The error in a change was 1.2 eV, against 2.1 for predicting none. HSE06's thermodynamic levels in two silicate glasses failed against redox potentials in melts: under 80% of pairs were in order, and changes were worse than predicting none. A melt compensates each charge and these cells don't, and the errors follow the defect's charge, by about 1 eV for each unit.", "definitions": "A level is the Fermi level at which two relaxed charges are equal in energy, whatever barrier lies between them. A vertical level keeps the atoms of its first charge, and has no attraction between electron and hole. Each method's edges are its own highest filled and lowest empty levels of the same cell with nothing added. They can be tail states, and they and the film's own traps can lie on the miscoordinated atoms that a fast quench leaves. U is the level at which a charge gains an electron less that at which it loses one. It is given only at sites where every carrier is on or beside the defect, and the spin on the Cu changes in both steps with no bond between anions made or broken, so its mean needn't be the difference of the mean levels. A carrier counts as spread if under about half of it lies in a sphere of 15 atoms' volume. So small a cell can't hold a shallow, hydrogen-like state. A state with no unpaired electron is spin-restricted. Each method has its own state of each charge, which is the lowest that it found, except that one with a spread carrier has to be 0.7 eV lower to count, and one with a carrier trapped elsewhere 0.5 eV. Charges that weren't tried can be lower, as the film itself can trap further carriers. A bond is any contact within 0.45 Å of the covalent radii's sum that no third atom bridges at over 80°. Formation energies have the Fermi level at the method's own valence edge, and exchange atoms with fcc Cu. They leave out what the glass itself gained, where undoing the defect shows a gain. If the Cu held all the change, its formal valence would be the charge.", "charges_tried": ["+3", "+2", "+1", "0", "−1"], "sites": 6, "levels": [{"charges": "+3/+2", "above_valence_edge_in_hse06_ev": {"mean": 0.68, "standard_deviation": 0.3, "sites": 6}, "below_conduction_edge_in_hse06_ev": {"mean": 4.53, "standard_deviation": 0.3, "sites": 6}, "above_valence_edge_by_site_in_hse06_ev": [0.7, 0.76, 0.46, 0.59, 0.34, 1.21], "above_valence_edge_in_r2scan_ev": {"mean": 0.39, "standard_deviation": 0.31, "sites": 6}}, {"charges": "+2/+1", "above_valence_edge_in_hse06_ev": {"mean": 2.13, "standard_deviation": 0.34, "sites": 6}, "below_conduction_edge_in_hse06_ev": {"mean": 3.08, "standard_deviation": 0.26, "sites": 6}, "above_valence_edge_by_site_in_hse06_ev": [2.23, 2.47, 1.56, 1.91, 2.21, 2.39], "above_valence_edge_in_r2scan_ev": {"mean": 1.3, "standard_deviation": 0.33, "sites": 6}}, {"charges": "+1/0", "above_valence_edge_in_hse06_ev": {"mean": 4.51, "standard_deviation": 0.27, "sites": 6}, "below_conduction_edge_in_hse06_ev": {"mean": 0.7, "standard_deviation": 0.14, "sites": 6}, "above_valence_edge_by_site_in_hse06_ev": [4.64, 4.89, 4.33, 4.11, 4.56, 4.5], "above_valence_edge_where_all_carriers_are_on_or_beside_the_defect_in_hse06_ev": {"mean": 4.51, "standard_deviation": 0.3, "sites": 5}, "above_valence_edge_in_r2scan_ev": {"mean": 3.66, "standard_deviation": 0.26, "sites": 6}, "notes_on_hse06": ["At 1 of the 6 sites the spin changes on the atoms beside the Cu, and hardly on the Cu itself.", "At 1 of the 6 sites a carrier lies mainly on the film's atoms beyond the defect's first neighbours at charge 0, in a trap that the film has anyway or that the defect made."]}, {"charges": "0/−1", "above_valence_edge_in_hse06_ev": {"mean": 4.05, "standard_deviation": 0.28, "sites": 6}, "below_conduction_edge_in_hse06_ev": {"mean": 1.15, "standard_deviation": 0.19, "sites": 6}, "above_valence_edge_by_site_in_hse06_ev": [4.31, 4.28, 3.87, 3.67, 3.88, 4.32], "above_valence_edge_where_all_carriers_are_on_or_beside_the_defect_in_hse06_ev": {"mean": 3.93, "standard_deviation": 0.27, "sites": 4}, "above_valence_edge_in_r2scan_ev": {"mean": 3.22, "standard_deviation": 0.35, "sites": 6}, "notes_on_hse06": ["At 1 of the 6 sites a carrier lies mainly on the film's atoms beyond the defect's first neighbours at charge −1, in a trap that the film has anyway or that the defect made.", "At 1 of the 6 sites a carrier lies mainly on the film's atoms beyond the defect's first neighbours at charge 0 and −1, in a trap that the film has anyway or that the defect made."]}, {"charges": "+1/−1", "above_valence_edge_in_hse06_ev": {"mean": 4.28, "standard_deviation": 0.26, "sites": 6}, "below_conduction_edge_in_hse06_ev": {"mean": 0.93, "standard_deviation": 0.14, "sites": 6}, "above_valence_edge_by_site_in_hse06_ev": [4.47, 4.58, 4.1, 3.89, 4.22, 4.41], "above_valence_edge_where_all_carriers_are_on_or_beside_the_defect_in_hse06_ev": {"mean": 4.17, "standard_deviation": 0.24, "sites": 4}, "above_valence_edge_in_r2scan_ev": {"mean": 3.44, "standard_deviation": 0.28, "sites": 6}, "notes_on_hse06": ["At 2 of the 6 sites a carrier lies mainly on the film's atoms beyond the defect's first neighbours at charge −1, in a trap that the film has anyway or that the defect made."]}], "vertical_levels": [{"from_charge": "+3", "to_charge": "+2", "above_valence_edge_in_hse06_ev": {"mean": 1.99, "standard_deviation": 0.36, "sites": 6}, "below_conduction_edge_in_hse06_ev": {"mean": 3.22, "standard_deviation": 0.36, "sites": 6}, "above_valence_edge_by_site_in_hse06_ev": [2.07, 1.99, 2.08, 1.78, 1.48, 2.55]}, {"from_charge": "+2", "to_charge": "+3", "above_valence_edge_in_hse06_ev": {"mean": -0.36, "standard_deviation": 0.21, "sites": 3}, "below_conduction_edge_in_hse06_ev": {"mean": 5.55, "standard_deviation": 0.21, "sites": 3}, "above_valence_edge_by_site_in_hse06_ev": [null, -0.42, null, -0.53, null, -0.13], "notes_on_hse06": ["At 3 of the 6 sites there is no value, as a carrier lay away from the defect, the orbital nearest the gap wasn't the defect's, the changed state wasn't found on it, or a calculation failed. The mean leaves such sites out.", "At 3 of the 6 sites it lies within the valence band."]}, {"from_charge": "+2", "to_charge": "+1", "above_valence_edge_in_hse06_ev": {"mean": 3.77, "standard_deviation": 0.33, "sites": 6}, "below_conduction_edge_in_hse06_ev": {"mean": 1.44, "standard_deviation": 0.3, "sites": 6}, "above_valence_edge_by_site_in_hse06_ev": [3.52, 4.22, 3.38, 3.7, 3.7, 4.12]}, {"from_charge": "+1", "to_charge": "+2", "above_valence_edge_in_hse06_ev": {"mean": 0.71, "standard_deviation": 0.24, "sites": 6}, "below_conduction_edge_in_hse06_ev": {"mean": 4.5, "standard_deviation": 0.17, "sites": 6}, "above_valence_edge_by_site_in_hse06_ev": [0.8, 0.88, 0.37, 0.45, 0.79, 0.98]}, {"from_charge": "+1", "to_charge": "0", "above_valence_edge_in_hse06_ev": {"mean": 4.93, "sites": 1}, "below_conduction_edge_in_hse06_ev": {"mean": 0.05, "sites": 1}, "above_valence_edge_by_site_in_hse06_ev": [null, null, null, 4.93, null, null], "notes_on_hse06": ["At 5 of the 6 sites there is no value, as a carrier lay away from the defect, the orbital nearest the gap wasn't the defect's, the changed state wasn't found on it, or a calculation failed. The mean leaves such sites out."]}, {"from_charge": "0", "to_charge": "+1", "above_valence_edge_in_hse06_ev": {"mean": 3.09, "standard_deviation": 0.21, "sites": 4}, "below_conduction_edge_in_hse06_ev": {"mean": 2.08, "standard_deviation": 0.19, "sites": 4}, "above_valence_edge_by_site_in_hse06_ev": [3.39, null, 2.98, 3.02, 2.95, null], "notes_on_hse06": ["At 2 of the 6 sites there is no value, as a carrier lay away from the defect, the orbital nearest the gap wasn't the defect's, the changed state wasn't found on it, or a calculation failed. The mean leaves such sites out."]}, {"from_charge": "0", "to_charge": "−1", "above_valence_edge_in_hse06_ev": {"mean": 5.04, "standard_deviation": 0.01, "sites": 2}, "below_conduction_edge_in_hse06_ev": {"mean": 0.08, "standard_deviation": 0.21, "sites": 2}, "above_valence_edge_by_site_in_hse06_ev": [null, null, null, 5.05, 5.03, null], "notes_on_hse06": ["At 4 of the 6 sites there is no value, as a carrier lay away from the defect, the orbital nearest the gap wasn't the defect's, the changed state wasn't found on it, or a calculation failed. The mean leaves such sites out.", "At 1 of the 6 sites it lies within the conduction band."]}, {"from_charge": "−1", "to_charge": "0", "above_valence_edge_in_hse06_ev": {"mean": 2.68, "standard_deviation": 0.16, "sites": 4}, "below_conduction_edge_in_hse06_ev": {"mean": 2.48, "standard_deviation": 0.18, "sites": 4}, "above_valence_edge_by_site_in_hse06_ev": [2.81, null, 2.83, 2.56, 2.53, null], "notes_on_hse06": ["At 2 of the 6 sites there is no value, as a carrier lay away from the defect, the orbital nearest the gap wasn't the defect's, the changed state wasn't found on it, or a calculation failed. The mean leaves such sites out."]}], "u_by_charge_in_hse06_ev": {"+2": {"mean": 1.45, "standard_deviation": 0.3, "sites": 6}, "+1": {"mean": 2.43, "standard_deviation": 0.24, "sites": 4}, "0": {"mean": -0.48, "standard_deviation": 0.14, "sites": 4}}, "states_in_hse06": [{"charge": "+3", "sites_by_where_its_carriers_lie": {"on or beside the defect": 6}, "sites_where_it_is_the_lowest_of_the_charges_tried_somewhere_in_the_gap": 6, "sites_by_unpaired_electrons": {"0": 6}, "bonds_of_the_added_Cu": {"O": {"mean_number": 4.5, "mean_length_angstrom": 1.89}}, "formation_energy_in_r2scan_ev": {"mean": -2.93, "standard_deviation": 0.97, "sites": 6}}, {"charge": "+2", "sites_by_where_its_carriers_lie": {"on or beside the defect": 6}, "sites_where_it_is_the_lowest_of_the_charges_tried_somewhere_in_the_gap": 6, "sites_by_unpaired_electrons": {"1": 6}, "sites_by_element_with_most_spin": {"Cu": 6}, "spin_on_the_added_Cu_where_the_state_has_unpaired_electrons": {"mean": 0.7, "standard_deviation": 0.03, "sites": 6}, "bonds_of_the_added_Cu": {"O": {"mean_number": 4.7, "mean_length_angstrom": 2.02}}, "formation_energy_in_r2scan_ev": {"mean": -2.54, "standard_deviation": 0.75, "sites": 6}}, {"charge": "+1", "sites_by_where_its_carriers_lie": {"on or beside the defect": 6}, "sites_where_it_is_the_lowest_of_the_charges_tried_somewhere_in_the_gap": 6, "sites_by_unpaired_electrons": {"0": 6}, "bonds_of_the_added_Cu": {"O": {"mean_number": 3.3, "mean_length_angstrom": 2.05}, "Zr": {"mean_number": 0.2, "mean_length_angstrom": 2.84}}, "formation_energy_in_r2scan_ev": {"mean": -1.24, "standard_deviation": 0.47, "sites": 6}}, {"charge": "0", "sites_by_where_its_carriers_lie": {"on or beside the defect": 5, "some trapped elsewhere in the film": 1}, "sites_where_it_is_the_lowest_of_the_charges_tried_somewhere_in_the_gap": 0, "sites_by_unpaired_electrons": {"1": 6}, "sites_by_element_with_most_spin": {"Zr": 3, "Cu": 3}, "the_guests_spin_and_bonds_are_of": "the 5 of these sites with no carrier elsewhere", "spin_on_the_added_Cu_where_the_state_has_unpaired_electrons": {"mean": 0.27, "standard_deviation": 0.08, "sites": 5}, "bonds_of_the_added_Cu": {"O": {"mean_number": 3.2, "mean_length_angstrom": 2.13}, "Zr": {"mean_number": 0.6, "mean_length_angstrom": 2.69}}, "formation_energy_in_r2scan_ev": {"mean": 2.42, "standard_deviation": 0.29, "sites": 6}}, {"charge": "−1", "sites_by_where_its_carriers_lie": {"on or beside the defect": 4, "some trapped elsewhere in the film": 2}, "sites_where_it_is_the_lowest_of_the_charges_tried_somewhere_in_the_gap": 6, "sites_by_unpaired_electrons": {"0": 6}, "the_guests_spin_and_bonds_are_of": "the 4 of these sites with no carrier elsewhere", "bonds_of_the_added_Cu": {"Zr": {"mean_number": 2.8, "mean_length_angstrom": 2.77}, "O": {"mean_number": 2.0, "mean_length_angstrom": 2.09}}, "formation_energy_in_r2scan_ev": {"mean": 5.64, "standard_deviation": 0.23, "sites": 6}}], "film": {"cells": 6, "atoms_in_a_cell": {"O": 72, "Zr": 36}, "atoms_of_all_its_cells_by_number_of_bonds_in_r2scan": {"O": {"2": 12, "3": 262, "4": 156, "5": 2}, "Zr": {"5": 6, "6": 79, "7": 109, "8": 21, "9": 1}}, "density_in_r2scan_rvv10_g_per_cm3": 5.51, "static_dielectric_constant_in_r2scan": 21.55, "electronic_dielectric_constant_in_r2scan": 4.72, "gap_in_hse06_ev": 5.21, "gap_in_r2scan_ev": 4.05, "cells_found_to_trap_one_hole_stably_with_nothing_added_in_hse06": "6 of 6", "level_of_that_hole_above_valence_edge_in_hse06_ev": {"mean": 0.97, "standard_deviation": 0.06, "sites": 6}, "cells_found_to_trap_one_electron_stably_with_nothing_added_in_hse06": "6 of 6", "level_of_that_electron_above_valence_edge_in_hse06_ev": {"mean": 4.61, "standard_deviation": 0.12, "sites": 6}}, "run_times": ["a batch of r²SCAN relaxations in our DFT code, 172 runs (108 to 109 atoms): 10 to 570 s each on 16 vCPUs (AMD EPYC, Intel Xeon).", "a batch of HSE06 relaxations in our DFT code, 43 runs (108 to 109 atoms): 36 to 527 s each on 16 vCPUs (AMD EPYC).", "a batch of HSE06 single points in our DFT code, 6 runs (109 atoms): 290 to 501 s each on 16 vCPUs (AMD EPYC)."]}